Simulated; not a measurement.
{"fragment": "Ni(tmeda)(C2H5)Cl", "formula": "NiC8H21N2Cl", "abbreviations": {"tmeda": "tetramethylethylenediamine, C6H16N2"}, "face": "NiAl(100)", "about": "Part of a network of reactions for the thermal atomic layer deposition of NiAl on itself. The slab was cut from the crystal at rev-vdW-DF2's lattice (a = 2.881 Å), and is 8.6 Å thick, with its lowest 57% of atoms held and Al outermost. In rev-vdW-DF2 its surface energy is 26% above that of the lowest face that was tried, (110), at chemical potentials midway between those of the film's equilibria with its two neighbouring solids. In rev-vdW-DF2's tests of this slab with Cl, CO and an adatom, a finer k-mesh than the energies' moved an energy of adsorption by up to 0.02 eV (1.4%), a wider cell (where the site was the same) by 0.007 eV (0.4%), and more held layers by 0.03 eV (1.9%), where the percentages are of those energies' mean size.", "method": "Plane-wave PAW DFT. rev-vdW-DF2 made the structures and vibrations, from starts that learned potentials proposed, and r²SCAN+rVV10, optB88-vdW and RPBE are single points on those structures. optB88-vdW is close kin to rev-vdW-DF2, so their agreement shows little, and RPBE has no dispersion, so it binds large fragments too weakly. A star marks what is adsorbed. Each fragment is alone in its cell on a clean face, where a film that grows is crowded and rough. Energies are electronic, with no zero-point energy unless they say so. The slab is Al72Ni54, with its lowest 72 atoms held, in a cell of 1.49 nm² by 30 Å, with a dipole correction. Its k-mesh is 2×2 shifted for structures and 3×3 shifted for energies, which are extrapolated from a Gaussian smearing of 0.2 eV. Each energy had a search for lower electronic states. rev-vdW-DF2's also tested for a magnet, and the other methods have spin only where it found one. Free molecules and solids were relaxed in rev-vdW-DF2 too, in cells and meshes of their own, and each method has one cutoff for them and the slab. Atoms count as bonded within 1.22 times the sum of their covalent radii plus 0.1 Å, and hollows of different stacking aren't told apart. Wavenumbers are with the slab held still, so by the reduced mass the stretch of a bond to one of its atoms is too low, by up to about half where that atom is much the lighter.", "search": "The learned potential PET-MAD relaxed 112 starts, which were made by docking it at random sites. It then tried 96 changes to the lowest. Another learned potential relaxed 144 more starts. DFT relaxed 6 of the proposed structures.", "known_errors": ["Against 9 binding energies of H, O and small molecules on Ru, Rh and Ir, derived from measurements, the mean absolute error was 0.33 eV (29% of the mean size) in rev-vdW-DF2, 0.49 (43%) in r²SCAN+rVV10, 0.33 (29%) in optB88-vdW and 0.29 (25%) in RPBE. In rev-vdW-DF2, all of them were too strong. RPBE's error is mostly that of NH₃ and two alkanes, which it binds too weakly or not at all. In rev-vdW-DF2, 7 differences between them of over 0.2 eV (0.61 on average) were 25% off, and 100% had the right sign. So rev-vdW-DF2 missed our pass mark (0.2 eV and 25%, with differences under 50% off and 85% right in sign). Trends between faces are barely tested. No measured case had a halogen, a precursor or a large ligand, or was on Mo or a compound.", "In all 26 whole reactions that were checked against tabulated enthalpies (of metal halides, carbonyls and RuO₄), all four methods put the way from the gaseous precursor to the film too far uphill, by a mean 1.6 to 1.9 eV a molecule (47% to 57% of the mean size). Their spread doesn't show this error, and how it's shared among the steps is unknown.", "A random 75 early fragments were searched again, about three times as hard and from another seed. In rev-vdW-DF2 that found a state over 0.1 eV lower (3% of a mean formation energy) in 6 of them, by at most 0.8 eV. The larger ones among them had had about 50 to 65 starts on PET-MAD, where later ones have 112."], "first_starts_that_became_something_else_on_PET-MAD": {"Ni(tmeda)* + C2H5* + Cl*": 30, "Ni(tmeda)Cl* + C2H5*": 24, "Ni(tmeda)(C2H5)* + Cl*": 11, "Ni(C2H5)Cl* + tmeda*": 5}, "formation_energy_eV": {"reaction": "Ni(solid) + 8 CH4(g) + 2 NH3(g) + HCl(g) → Ni(tmeda)(C2H5)Cl* + 9 H2(g)", "rev-vdW-DF2": 4.65, "r²SCAN+rVV10": 5.31, "optB88-vdW": 4.31, "RPBE": 8.29, "range": "3.98 eV, 71% of their mean size (1.00 eV without RPBE)", "signs": "agree"}, "in_rev-vdW-DF2": {"bonded": "Ni to 2 Al; H to 1 Al; Cl to 2 Al", "bonds_to_the_slab_Å": {"Ni1–Al(s)": [2.48, 2.56], "H4–Al(s)": [2.02], "Cl33–Al(s)": [2.45, 2.46]}, "own_bonds_Å": {"Ni1–C2": 1.95, "C2–C5": 1.53, "C9–N13": 1.47, "N13–C14": 1.47, "N13–C18": 1.48, "C18–C21": 1.52, "C21–N24": 1.48, "N24–C25": 1.47, "N24–C29": 1.47, "Ni1–Cl33": 2.38}, "bader_charge_e": -1.34, "bader_charges_e": {"Ni1": -0.17, "C2": -0.18, "C5": 0.02, "C9": 0.32, "N13": -0.93, "C14": 0.3, "C18": 0.32, "C21": 0.32, "N24": -0.93, "C25": 0.3, "C29": 0.31, "Cl33": -0.83}, "work_function_eV": {"clean": 4.24, "with_it": 3.08}, "largest_move_of_a_slab_atom_Å": 0.21, "wavenumbers_cm-1": "38 42 50 66 73 82 99 107 118 138 150 168 174 186 189 206 233 242 247 266 272 283 308 317 324 368 370 436 442 452 463 479 565 656 764 776 867 911 914 938 975 995 1001 1009 1021 1054 1080 1080 1082 1103 1138 1157 1193 1196 1227 1231 1269 1277 1332 1335 1338 1363 1386 1390 1409 1418 1420 1426 1429 1432 1435 1442 1444 1446 1452 1458 1459 1461 2672 2847 2860 2863 2871 2872 2877 2902 2934 2955 2971 2973 2977 2985 2991 3001 3004 3045 3053 3060 3094", "poses_and_their_eV_above_it_on_the_structures_mesh": [["Ni to 2 Al; H to 1 Al; Cl to 2 Al", 0.0], ["Ni to 2 Al; Cl to 2 Al", 0.02], ["Ni to 2 Al; H to 1 Al; Cl to 2 Al", 0.02]], "structure_Å": "Ni1 0.00 0.00 2.22; C2 0.95 -1.68 2.44; H3 0.17 -2.42 2.67; H4 1.37 -1.97 1.45; C5 2.14 -1.84 3.40; H6 2.42 -2.91 3.47; H7 1.93 -1.51 4.42; H8 3.02 -1.30 3.04; C9 -1.09 -1.81 4.80; H10 -1.33 -2.63 4.12; H11 -1.70 -1.93 5.72; H12 -0.03 -1.87 5.07; N13 -1.41 -0.53 4.15; C14 -2.85 -0.56 3.81; H15 -3.17 0.40 3.39; H16 -3.03 -1.35 3.07; H17 -3.46 -0.77 4.71; C18 -1.13 0.60 5.07; H19 -1.68 1.48 4.70; H20 -1.54 0.37 6.08; C21 0.35 0.92 5.19; H22 0.50 1.63 6.03; H23 0.92 0.01 5.43; N24 0.91 1.49 3.95; C25 0.53 2.91 3.82; H26 1.00 3.50 4.63; H27 0.88 3.30 2.85; H28 -0.56 3.04 3.88; C29 2.39 1.46 3.99; H30 2.77 2.10 4.81; H31 2.75 0.44 4.13; H32 2.78 1.85 3.04; Cl33 -1.58 1.74 1.90; Al(s) 1.28 0.76 0.15; Al(s) -0.68 -1.07 0.09; Al(s) 1.40 -3.24 -0.12; Al(s) -0.74 2.92 -0.09; Al(s) -2.75 0.93 -0.10"}, "doubts": ["Some of these results are doubtful; see the notes after them."], "notes_on_the_results": {"doubts": ["It has a pose 1.27 eV lower in rev-vdW-DF2 that counts as broken, though its Ni–C distance is only 2.58 Å, so its energy depends on where a bond is taken to end.", "In DFT 2 of its 6 starts didn't stay whole, and the lowest of those became Ni(tmeda)Cl* + C2H5*, so this minimum may be a high and short-lived one, whose energy is no guide to how strongly the face binds it."]}, "run_times": ["a search for a fragment's poses with the learned potential PET-MAD (159 atoms): 2,377 s on 16 vCPUs (Intel Xeon).", "relaxations with a learned potential, and not DFT (159 atoms): 25 s on one shared H100.", "rev-vdW-DF2 relaxation of a slab, 7 runs (126 to 159 atoms): 69 to 1,885 s each on 16 vCPUs (AMD EPYC, Intel Xeon).", "rev-vdW-DF2 single point on a slab, with a search for lower electronic states, 3 runs (126 to 159 atoms): 56 to 1,028 s each on 16 vCPUs (AMD EPYC, Intel Xeon).", "r²SCAN+rVV10 single point on a slab, with a search for lower electronic states, 2 runs (126 to 159 atoms): 351 to 830 s each on 16 vCPUs (AMD EPYC, Intel Xeon).", "optB88-vdW single point on a slab, with a search for lower electronic states, 2 runs (126 to 159 atoms): 115 to 435 s each on 16 vCPUs (AMD EPYC, Intel Xeon).", "RPBE single point on a slab, with a search for lower electronic states, 2 runs (126 to 159 atoms): 72 to 76 s each on 16 vCPUs (AMD EPYC).", "rev-vdW-DF2 force constants of an adsorbate by finite differences in the DFT code, 6 runs (159 atoms): 920 to 2,599 s each on 16 vCPUs (AMD EPYC, Intel Xeon)."]}